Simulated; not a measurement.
{"formula": "Ca2Zn2In", "space_group": "C2/m", "property": "optical response and colour of a metal", "method": {"name": "r²SCAN", "program": "dft", "known_error": "In our tests on 21 metals, its reflectance near 633 nm missed the measured one by 4 percentage points in the median, but by 19 to 28 in copper, TiN and AuAl₂, and in an earlier test by 38 in VN."}, "notes": ["The spectrum is that of independent particles, without local fields or spin–orbit coupling. The free electrons' damping isn't calculated, but taken as 0.1 eV. The transitions between bands are smeared by 0.1 eV, and their lifetimes, which would smooth peaks and dips, are left out.", "A reflectance is a flat surface's at normal incidence, and the colour is that of its mirror reflection in daylight. They and ε are means over polarisations. The film is free-standing and has that mean ε, and the sunlight is AM1.5G. The sphere is far smaller than the wavelength, and a value for a range is a mean over photon energy.", "The lowest plasmon is taken as the first energy at which ε₁ rises through zero with an ε₂ under 2, or under 5 if that zero is sharp. The strongest peak of energy loss can lie far higher. Over 8 eV ε₁ often grazes zero, so the plasmon can be many eV wide, and another zero could have counted. Its energy hasn't been tested against measurement."], "structure": {"cell": {"a": 11.401, "b": 4.513, "c": 10.923, "beta": 117.55}, "sites": [["Ca", "4i", 0.0044, 0, 0.3297], ["Ca", "4i", 0.1901, 0, 0.1064], ["Zn", "4i", 0.3738, 0, 0.4423], ["Zn", "4i", 0.4853, 0, 0.1094], ["In", "4i", 0.275, 0, 0.6438]], "relaxed_in": "r²SCAN", "starting_structure": "a calculated one from the Alexandria database"}, "values": {"unscreened_plasma_energy_of_free_electrons_eV": 3.75, "least_unscreened_plasma_energy_over_polarisations_eV": 2.96, "polarisation_of_plasmon_and_onset": "in the direction in which the crystal conducts best", "lowest_plasmon_eV": 10.92, "interband_onset_eV": null, "reflectance_percent": {"450 nm": 54, "550 nm": 61, "633 nm": 63, "650 nm": 63}, "permittivity_at_633_nm": {"ε1": -8.7, "ε2": 14}, "interband_ε2": {"0.5 eV": 82, "0.75 eV": 55, "1 eV": 31, "1.25 eV": 25, "1.5 eV": 22, "2 eV": 14, "3 eV": 7.9, "5 eV": 4.6}, "plasmonic_quality_−ε1/ε2_at_633_nm": 0.61, "colour_CIELAB": {"L*": 82, "a*": 0, "b*": 6, "C*": 6}, "sunlight_absorbed_by_an_opaque_piece_percent": 35, "daylight_through_a_10_nm_film_percent": 33, "width_of_hyperbolic_range_eV": 0.0, "absorption_of_a_small_sphere_in_water_um2_per_um3": {"400 to 700 nm": 25, "700 to 1350 nm": 5.4}, "mean_interband_ε2_from_800_to_2500_nm": 39}, "ground_state": {"method": "r²SCAN", "program": "dft", "energy_above_hull_meV_per_atom": 55, "magnetic_order": "none"}, "notes_on_the_results": {"notes": ["The free electrons' plasma energy is 3.75 eV (4.6 along b, 3.5 at 38° from c and 3.0 at 11° from a). The plasmon is given for light polarised in the direction in which the crystal conducts best. With the transitions between bands, the lowest plasmon lies at 10.92 eV, where that polarisation's ε₁ rises through zero and ε₂, with the free electrons' part, is 0.37.", "For light polarised in the direction in which the crystal conducts best, the ε₂ of the transitions between bands is already over 1 at 0.3 eV, the lowest energy that is looked at, so no onset is given. A clear window, in which it stays under 1 just above the plasmon, is looked for only where the plasmon lies under 5 eV.", "At 633 nm, depending on the polarisation, the reflectance runs from 58 to 67%, a contrast of 9 points.", "The absorption of a small sphere of it in water has no strong, clear peak between 0.5 and 5 eV, but rises to 99 μm² per μm³ by 5 eV. The sphere's plasmon needs ε₁ near −3.5 and a small ε₂.", "From 0.44 eV to 0.74 eV, ε₁ is negative for one polarisation and positive for another. But to count as hyperbolic it has to be larger in size than ε₂ in both, and no such range is 0.05 eV wide. Within that stretch it comes nearest at 0.64 eV, where ε is −59 + 46i along b and 7.3 + 71i at 23° from a."]}, "run_times": {"this_property": ["r²SCAN single point with independent-particle optics (10 atoms, 288 k-points, 144-point k-mesh for the optics, 149 bands, k·p interpolation between the k-points): 49 s on 16 vCPUs (Intel Xeon)."]}}